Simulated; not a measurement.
{"formula": "C2H6N4O4PRb", "space_group": "Fdd2", "property": "effective masses", "method": {"name": "r²SCAN+rVV10 without spin–orbit coupling or phonons, as the bare bands' conductivity masses, averaged over each edge's carriers at 300 K", "program": "The DFT code and BoltzTraP2 26.3.1"}, "notes": ["A carrier's mass is the harmonic mean over directions.", "The distance to the next band is the least at one k-point, among the states within 0.1 eV of the edge.", "A density-of-states mass gives the effective density of states at 300 K, and can lie under the conductivity mass where a band isn't parabolic.", "Coordinates of k are in the reciprocal axes of the conventional cell.", "The remaining notes are on the crystal's structure and ground state.", "The gap in r²SCAN+rVV10 is typically 20 to 30% too narrow, by our tests."], "caution": "Some of these results are doubtful; see the notes after them.", "values": {"electron_mass_mₑ": 11, "electron_masses_by_direction_mₑ": {"along b": 6.8, "along a": 11, "along c": 28}, "electron_density_of_states_mass_mₑ": 19, "effective_density_of_conduction_states_at_300_K_per_cm3": 2.1e+21, "conduction_bottom_at": "near k = (0, 0, 0.81)", "distance_to_the_next_conduction_band_eV": 0.0, "hole_mass_mₑ": 19, "hole_masses_by_direction_mₑ": {"along a": 15, "along c": 18, "along b": 26}, "hole_density_of_states_mass_mₑ": 15, "effective_density_of_valence_states_at_300_K_per_cm3": 1.5e+21, "valence_top_at": "near k = (0, 0, 0.81)", "distance_to_the_next_valence_band_eV": 0.0}, "structure": {"cell": {"a": 10.609, "b": 12.538, "c": 11.061}, "sites": [["Rb", "8a", 0, 0, -0.0008], ["C", "16b", 0.0845, 0.1375, 0.7157], ["P", "8a", 0, 0, 0.3196], ["O", "16b", 0.0129, 0.3608, 0.2801], ["O", "16b", 0.0295, 0.1008, 0.253], ["N", "16b", 0.0984, 0.2978, 0.9512], ["N", "16b", 0.1247, 0.229, 0.6607], ["H", "16b", 0.0312, 0.2929, 0.8866], ["H", "16b", 0.0715, 0.2941, 0.6839], ["H", "16b", 0.1113, 0.4792, 0.2317]], "relaxed_in": "r²SCAN+rVV10", "starting_structure": "a calculated one from the Materials Project"}, "ground_state": {"method": "r²SCAN+rVV10", "program": "dft", "energy_above_hull_meV_per_atom": 21, "magnetic_order": "none"}, "notes_on_the_results": {"notes": ["A check of the slopes at some points suggests that the interpolation makes the electrons about 9% too heavy."], "on_the_method": {"known_error": "We have no test on bands as narrow as its electrons' and holes', whose masses depend strongly on the functional, and whose real carriers often hop as small polarons."}}, "run_times": {"this_property": ["r²SCAN+rVV10 single point with band energies, 6 runs (36 atoms, 3×3×3 k-mesh): from 9 s (bands at 6 k-points) to 57 s (bands at 320 k-points) on 16 vCPUs (AMD EPYC), summing to 3.4 min.", "BoltzTraP2, band interpolation and Boltzmann transport (36 atoms, 9 bands, 450 irreducible k-points): 11 s on 4 vCPUs (Intel Xeon).", "Together these used 56 vCPU-minutes."]}}